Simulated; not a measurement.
{"formula": "Li3Mn2HfSe6", "space_group": "C2/m", "property": "electric field gradients and quadrupole couplings", "method": {"name": "r²SCAN", "program": "dft", "known_error": "In our tests on 74 crystals, none a known magnet or with a U, 83 quadrupole couplings lay typically 10% from the measured ones, but small ones can be far off, and in four salts with nearly degenerate d orbitals Fe's Mössbauer splittings were mostly 1.6 to 3 times too large."}, "notes": ["The gradients are for atoms at rest. Vzz is the tensor's principal value of largest size. A coupling is the size of eQVzz/h, for the isotope's tabulated quadrupole moment Q (Stone, IAEA, INDC(NDS)-0833, 2021). A site's number counts its element's sites in the structure's order.", "Spin–orbit coupling is left out, which can move the gradients at and beside Hf. In our tests it moved some heavy elements' by next to nothing, and Bi's in Bi₂Se₃ by over half.", "The gradients are those of the magnetic state, whose order, uneven filling of the orbitals or slight distortion can give a site a gradient or an asymmetry that the structure's symmetry forbids. Where it makes a site's atoms differ, the largest is given. An NQR line leaves out the hyperfine field of that order, which would split it.", "The remaining notes are on the crystal's structure and ground state.", "Without a U, r²SCAN can turn an insulating sulfide or selenide with moments into a metal, as r²SCAN did GaV₄S₈ in our tests, though most such metals had no gap in HSE06 either.", "r²SCAN can give a metal moments that are too large, or that the real one lacks, and can choose the wrong order."], "caution": "Some of these results are doubtful; see the notes after them.", "structure": {"cell": {"a": 6.565, "b": 11.408, "c": 6.744, "beta": 108.81}, "sites": [["Li", "2a", 0, 0, 0], ["Li", "4g", 0, 0.3329, 0], ["Mn", "4h", 0, 0.1666, 0.5], ["Hf", "2d", 0, 0.5, 0.5], ["Se", "4i", 0.2463, 0, 0.7387], ["Se", "8j", 0.2467, 0.3334, 0.738]], "relaxed_in": "r²SCAN", "starting_structure": "a calculated one from the Alexandria database"}, "values": {"sites": {"Li1": {"Vzz_1e21_V_per_m2": 0.01}, "Li2": {"Vzz_1e21_V_per_m2": 0.0}, "Mn": {"Vzz_1e21_V_per_m2": -0.24, "asymmetry": 0.06, "Vzz_axis": "at 54° to its shortest bond (to Se)", "isotope": "55Mn", "quadrupole_coupling_size_MHz": 1.91, "highest_NQR_line_MHz": 0.572}, "Hf": {"Vzz_1e21_V_per_m2": -1.3, "asymmetry": 0.53, "isotope": "177Hf", "quadrupole_coupling_size_MHz": 106, "highest_NQR_line_MHz": 22.1}, "Se1": {"Vzz_1e21_V_per_m2": -5.91, "asymmetry": 0.31}, "Se2": {"Vzz_1e21_V_per_m2": -5.49, "asymmetry": 0.43}}}, "ground_state": {"method": "r²SCAN", "program": "dft", "energy_above_hull_meV_per_atom": 19, "magnetic_order": "ferromagnetic"}, "notes_on_the_results": {"notes": ["By Löwdin's projections, Mn's d orbitals hold 5.34 electrons, and dxy + dx²−y² − (dxz + dyz)/2 − dz² is +0.01, with z along the axis of Vzz. These counts move charge from anions to cations, so they compare only between sites with like neighbours, and to about 0.03 electron. A positive imbalance makes Vzz more positive, but uneven p orbitals, which aren't counted, often outweigh it.", "At Li2, Vzz is under 0.005 in size, and is counted as zero.", "At Li1, Hf, Se1 and Se2, a coarser mesh of k-points may change the gradient by up to a quarter, or by 0.04 × 10²¹ V/m² where it is small.", "At Li1 the asymmetry comes out as 0.03, and 7Li's coupling and highest NQR line as 0.01 and 0.005 MHz. Only Vzz is given as a value, and it shows only that the gradient is near zero, since in a metal so small a one may be mostly the k-mesh's noise.", "The remaining notes are on the crystal's structure and ground state.", "The ground state's Fermi level lies about 0.4 eV below a gap of about 0.7 eV, with 1 hole between them for every 12 atoms."]}, "run_times": {"this_property": ["r²SCAN single point with electric field gradients, 2 runs (12 atoms, spin-polarised): 73 s (448 k-points) and 3.5 min (900 k-points) on 16 vCPUs (Intel Xeon).", "r²SCAN single point (12 atoms, 8×8×8 k-mesh, spin-polarised): 57 s on 16 vCPUs (AMD EPYC).", "Together these used 91 vCPU-minutes."]}}